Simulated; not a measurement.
{"material": "amorphous SiO₂/largely crystalline HfO₂ with an oxide layer of 75% Gd and 25% Lu", "family": "dipole layers between amorphous silica and largely crystalline hafnia", "design": {"dopant": "Gd", "codopant": "Lu", "share": 25}, "added_cations_1e14_per_cm2": {"Gd": 5.44, "Lu": 1.81}, "method": "Learned potentials made this structure. NEP89 quenched the two films, and PET-MAD relaxed them, and then, with every mass set to 25 u, melted the middle of the stack at 5000 K, held it at 3200 K for 4.5 ps, cooled it to 1400 K in 9 ps and then to 100 K, and relaxed it. r²SCAN in VASP at 420 eV (PAW, Γ point, dipole correction) then relaxed it for up to 12 steps, towards 0.12 eV/Å. Atoms tagged 0 stayed where the potentials put them, and those tagged 2 moved as one body. A threshold shift is the vacuum step of a blank, which is the same stack with a layer of HfO₂, less this stack's. The learned potential is poor for open 4f shells, so it melted Y in place of Gd, and only the DFT relaxation tells the two apart. There Gd is trivalent, with its 4f electrons held in the core, so their levels are left out of the gap. Our DFT code has no PAW file of Eu, Gd or Yb with 4f in the core, so VASP calculated these cells. The undoped ones are our DFT code's.", "check_against_measurements": "This method missed its check: for six elements, differences between mean shifts were 0.32 V off, where 0.25 was allowed and predicting no change gives 0.44. That supports a large change's direction, and not its size. The other quantities are unchecked. Measured with Gd alone, in other stacks: about −0.35 V from a cap of unknown dose, though +0.11 V without the gate's silicon overlayer (Caraveo-Frescas et al., Applied Physics Letters, 2012). No measured shift was compared for Lu.", "limits": "There is no silicon channel, gate metal or fixed charge, and the layer was put at the interface by hand. The potentials have no explicit long-range electrostatics. PET-MAD's energies favour large dipoles more than r²SCAN's do, so it probably exaggerates differences between layers. The slab's free faces can set its gap. The melt's height is fixed by an assumed volume for each oxide, which the added thickness mostly repeats.", "note": "This is one small glass. Its step scatters from glass to glass by 0.6 to 1.2 V, depending on the layer, so only the mean of many is a prediction. A state's shares are of its weight inside VASP's PAW spheres, and another division would give other shares.", "zero_of_the_shifts": "The blank only adds HfO₂ to HfO₂, which should shift nothing, yet its vacuum step lies 0.26 ± 0.05 V from that of the stack with no layer, for an unknown cause. So the zero of these shifts is unsure by about that much, and those from the blank were mostly more negative than the measured ones.", "threshold_shift_of_all_cells_V": {"mean": -0.464, "standard_error": 0.085, "cells": 128, "mean_from_the_stack_with_no_layer": -0.2}, "r2SCAN": {"vacuum_step_hafnia_less_silica_eV": -1.008, "slab_gap_eV": 3.85, "highest_filled_state_shares": {"O": 0.96, "Si": 0.0, "Hf": 0.01, "Gd": 0.02, "Lu": 0.01}, "lowest_empty_state_shares": {"O": 0.16, "Si": 0.01, "Hf": 0.8, "Gd": 0.03, "Lu": 0.0}, "threshold_shift_V": -0.652, "largest_force_left_eV_per_angstrom": 0.182, "dopants": {"Gd": {"effective_coordination_number": 5.19, "oxygen_bond_angstrom": 2.277, "share_of_its_oxygens_on_Si": 0.63, "share_of_its_oxygens_on_Hf": 0.41}, "Lu": {"effective_coordination_number": 4.39, "oxygen_bond_angstrom": 2.136, "share_of_its_oxygens_on_Si": 0.9, "share_of_its_oxygens_on_Hf": 0.0}}, "Si_O_Si_bridges": 38, "oxygens_on_one_Si": 19, "O_O_bonds": 0}, "structure_from_the_learned_potentials": {"cell_angstrom": [10.5, 10.5, 29.0], "elements": "O O O O O O Si O O O O Si O Si O O O O O O Si Si O O O Si O O Si Si O O Si O O O Si Si O O O Si O Si O Si O O O O O Si Si Si O O Si Si O Si O Si O Si O O O Si O O O Si O Hf Hf O O Hf O Hf Hf O O Hf O O Hf O O O O O Hf Hf Hf O O O O O O Hf O Hf O O O Hf O Hf O Hf Hf Hf O O Hf O O O O O O Hf O O O O O O O O Hf O O O Hf Hf O O Hf Hf O O Gd O O O Gd O O O Gd O O Gd O O Gd O Lu Lu O Gd", "tags": "01110010100100101010101110010100001011001011010001100111001001001101110112221122112222222111111122212222122211122111112121111222112112212122211111111111111111111111", "positions_angstrom": [[5.513, 0.102, 5.422], [9.57, 0.578, 9.597], [8.612, 6.426, 11.944], [6.597, 7.15, 10.129], [1.048, 9.253, 6.185], [4.401, 6.578, 8.31], [4.242, 4.036, 9.381], [0.268, 1.223, 5.381], [5.361, 1.55, 11.929], [9.171, 1.807, 7.367], [7.974, 6.078, 5.252], [5.031, 2.296, 13.354], [6.774, 4.021, 6.231], [9.333, 6.546, 7.994], [7.938, 0.71, 11.743], [2.059, 8.61, 8.499], [8.613, 8.862, 10.777], [5.366, 3.629, 8.312], [9.251, 6.639, 9.581], [2.837, 3.448, 8.872], [5.261, 7.646, 9.284], [8.251, 4.642, 6.031], [8.424, 6.124, 15.104], [9.252, 9.5, 16.381], [9.494, 3.662, 13.785], [6.03, 10.327, 8.436], [4.247, 4.987, 6.268], [6.243, 0.089, 9.982], [10.263, 1.562, 8.519], [2.476, 8.528, 10.081], [8.074, 7.434, 7.44], [4.642, 2.486, 6.013], [9.298, 1.867, 5.747], [9.106, 3.44, 5.309], [10.434, 10.496, 11.936], [2.879, 0.58, 5.921], [6.34, 0.294, 11.609], [2.11, 7.418, 14.384], [4.71, 0.629, 7.895], [7.489, 8.835, 5.326], [3.606, 3.111, 13.449], [4.408, 0.924, 6.305], [1.551, 7.451, 10.765], [1.514, 0.54, 11.709], [7.22, 0.104, 7.382], [9.962, 2.907, 15.134], [5.75, 8.758, 8.199], [9.016, 5.047, 7.42], [2.831, 7.26, 6.365], [1.716, 1.938, 10.923], [2.305, 9.97, 10.804], [1.318, 0.357, 6.301], [1.547, 7.996, 7.092], [1.522, 3.297, 10.044], [0.779, 8.017, 13.582], [1.34, 4.571, 10.953], [7.268, 7.373, 6.006], [4.265, 6.544, 6.688], [6.016, 9.561, 12.554], [5.257, 3.793, 6.7], [1.049, 0.831, 7.838], [8.356, 0.403, 16.271], [5.643, 7.14, 6.046], [7.098, 10.354, 5.77], [4.543, 4.657, 10.764], [4.087, 8.175, 10.254], [0.276, 7.023, 7.374], [9.108, 10.4, 10.983], [6.986, 0.051, 15.572], [0.231, 2.984, 9.114], [8.124, 0.929, 5.109], [8.18, 7.297, 10.644], [2.105, 5.043, 20.209], [0.414, 1.886, 23.461], [0.415, 7.141, 23.459], [5.668, 3.039, 23.882], [1.058, 2.901, 15.327], [5.412, 3.609, 18.282], [9.169, 8.29, 23.884], [9.166, 9.726, 22.355], [5.387, 8.732, 18.419], [9.181, 9.906, 20.217], [2.16, 8.288, 23.885], [7.414, 7.142, 23.464], [7.414, 0.636, 21.874], [3.914, 0.636, 21.872], [2.165, 4.475, 22.362], [5.665, 8.29, 23.891], [9.165, 5.848, 23.832], [5.581, 4.671, 20.15], [3.695, 2.331, 17.99], [3.728, 4.81, 18.303], [6.636, 6.317, 16.035], [0.492, 0.761, 19.784], [7.452, 0.663, 19.674], [5.874, 7.088, 19.545], [7.418, 3.363, 22.068], [3.915, 5.888, 21.877], [0.418, 5.879, 21.879], [3.983, 10.122, 18.004], [0.416, 3.353, 22.07], [3.914, 7.139, 23.463], [5.662, 0.598, 23.829], [2.164, 9.724, 22.354], [5.824, 1.87, 19.371], [0.415, 8.603, 22.061], [2.168, 5.846, 23.834], [5.666, 4.479, 22.358], [5.68, 8.026, 16.53], [3.892, 0.826, 19.652], [5.536, 9.97, 20.212], [5.664, 9.727, 22.36], [9.169, 4.477, 22.361], [7.514, 5.863, 19.642], [5.83, 4.642, 16.62], [9.267, 4.654, 20.19], [2.127, 3.446, 18.689], [9.103, 1.903, 19.977], [2.163, 3.035, 23.89], [9.05, 7.217, 20.046], [3.915, 3.362, 22.073], [6.094, 3.528, 13.408], [0.383, 4.694, 18.235], [4.015, 6.088, 19.791], [1.77, 10.335, 15.83], [9.164, 0.596, 23.828], [3.916, 8.61, 22.074], [0.414, 0.629, 21.876], [7.448, 4.1, 18.559], [7.323, 9.489, 18.452], [7.414, 5.889, 21.88], [0.586, 2.155, 18.257], [9.222, 8.661, 18.51], [9.165, 3.038, 23.887], [5.663, 5.848, 23.832], [2.266, 2.15, 20.161], [7.415, 1.892, 23.457], [0.229, 6.028, 19.799], [7.414, 8.61, 22.073], [2.164, 0.594, 23.826], [3.914, 1.888, 23.458], [9.26, 3.182, 18.407], [2.235, 10.094, 20.209], [8.122, 6.68, 17.72], [0.207, 9.96, 14.484], [1.493, 7.13, 15.885], [3.506, 7.666, 18.753], [3.438, 8.304, 14.485], [5.354, 9.475, 14.604], [0.356, 7.321, 18.228], [1.862, 0.634, 13.27], [9.312, 3.733, 16.395], [7.801, 4.932, 13.398], [4.752, 1.144, 14.484], [0.356, 9.878, 18.373], [10.115, 5.973, 16.466], [9.367, 1.317, 15.22], [2.334, 6.032, 13.492], [2.057, 8.845, 17.461], [5.918, 6.162, 14.128], [0.634, 6.236, 12.036], [2.648, 1.602, 14.986], [8.254, 1.335, 17.654], [4.299, 5.123, 13.014]]}, "structure_after_r2SCAN": {"cell_angstrom": [10.5, 10.5, 29.0], "elements": "O O O O O O Si O O O O Si O Si O O O O O O Si Si O O O Si O O Si Si O O Si O O O Si Si O O O Si O Si O Si O O O O O Si Si Si O O Si Si O Si O Si O Si O O O Si O O O Si O Hf Hf O O Hf O Hf Hf O O Hf O O Hf O O O O O Hf Hf Hf O O O O O O Hf O Hf O O O Hf O Hf O Hf Hf Hf O O Hf O O O O O O Hf O O O O O O O O Hf O O O Hf Hf O O Hf Hf O O Gd O O O Gd O O O Gd O O Gd O O Gd O Lu Lu O Gd", "tags": "01110010100100101010101110010100001011001011010001100111001001001101110112221122112222222111111122212222122211122111112121111222112112212122211111111111111111111111", "positions_angstrom": [[5.513, 0.102, 5.422], [9.554, 0.594, 9.586], [8.601, 6.46, 11.904], [6.607, 7.147, 10.097], [1.048, 9.253, 6.185], [4.401, 6.578, 8.31], [4.243, 4.022, 9.381], [0.268, 1.223, 5.381], [5.333, 1.522, 11.891], [9.171, 1.807, 7.367], [7.974, 6.078, 5.252], [4.974, 2.277, 13.305], [6.774, 4.021, 6.231], [9.333, 6.546, 7.994], [7.945, 0.722, 11.751], [2.059, 8.61, 8.499], [8.622, 8.89, 10.741], [5.366, 3.629, 8.312], [9.266, 6.657, 9.578], [2.837, 3.448, 8.872], [5.259, 7.644, 9.278], [8.251, 4.642, 6.031], [8.358, 6.098, 14.95], [9.201, 9.49, 16.205], [9.526, 3.653, 13.604], [6.03, 10.327, 8.436], [4.247, 4.987, 6.268], [6.293, 0.137, 9.951], [10.263, 1.562, 8.519], [2.49, 8.535, 10.078], [8.074, 7.434, 7.44], [4.642, 2.486, 6.013], [9.298, 1.867, 5.747], [9.106, 3.44, 5.309], [10.465, 10.512, 11.893], [2.879, 0.58, 5.921], [6.352, 0.298, 11.573], [2.031, 7.342, 14.213], [4.71, 0.629, 7.895], [7.489, 8.835, 5.326], [3.554, 3.093, 13.414], [4.408, 0.924, 6.305], [1.577, 7.45, 10.764], [1.55, 0.56, 11.68], [7.22, 0.104, 7.382], [9.941, 2.886, 14.964], [5.75, 8.758, 8.199], [9.016, 5.047, 7.42], [2.831, 7.26, 6.365], [1.717, 1.954, 10.886], [2.334, 9.988, 10.778], [1.318, 0.357, 6.301], [1.547, 7.996, 7.092], [1.521, 3.302, 10.006], [0.674, 7.941, 13.462], [1.358, 4.604, 10.87], [7.268, 7.373, 6.006], [4.265, 6.544, 6.688], [6.034, 9.497, 12.418], [5.257, 3.793, 6.7], [1.049, 0.831, 7.838], [8.302, 0.39, 16.063], [5.643, 7.14, 6.046], [7.098, 10.354, 5.77], [4.561, 4.685, 10.74], [4.097, 8.181, 10.249], [0.276, 7.023, 7.374], [9.114, 10.422, 10.976], [6.954, 0.028, 15.338], [0.218, 2.995, 9.093], [8.124, 0.929, 5.109], [8.174, 7.334, 10.616], [2.028, 4.991, 19.962], [0.332, 1.863, 23.206], [0.333, 7.118, 23.204], [5.586, 3.016, 23.628], [1.027, 2.877, 15.247], [5.338, 3.573, 18.037], [9.087, 8.268, 23.629], [9.084, 9.703, 22.1], [5.327, 8.691, 18.245], [9.072, 9.89, 20.0], [2.078, 8.266, 23.63], [7.332, 7.12, 23.209], [7.332, 0.614, 21.62], [3.832, 0.614, 21.618], [2.083, 4.452, 22.107], [5.583, 8.267, 23.637], [9.083, 5.826, 23.578], [5.499, 4.624, 19.914], [3.588, 2.294, 17.65], [3.662, 4.762, 18.073], [6.585, 6.306, 15.872], [0.39, 0.761, 19.558], [7.368, 0.647, 19.44], [5.81, 7.029, 19.323], [7.336, 3.34, 21.813], [3.833, 5.865, 21.622], [0.336, 5.857, 21.625], [3.959, 10.093, 17.803], [0.334, 3.331, 21.815], [3.832, 7.116, 23.209], [5.58, 0.576, 23.574], [2.082, 9.701, 22.099], [5.716, 1.839, 19.13], [0.333, 8.581, 21.806], [2.086, 5.824, 23.579], [5.584, 4.456, 22.103], [5.615, 7.997, 16.367], [3.824, 0.802, 19.408], [5.467, 9.951, 19.987], [5.582, 9.704, 22.105], [9.087, 4.454, 22.106], [7.442, 5.83, 19.417], [5.766, 4.628, 16.412], [9.193, 4.626, 19.952], [2.047, 3.413, 18.418], [9.006, 1.879, 19.749], [2.081, 3.013, 23.636], [8.976, 7.176, 19.838], [3.833, 3.339, 21.818], [6.037, 3.492, 13.38], [0.307, 4.668, 18.012], [3.953, 6.026, 19.564], [1.817, 10.305, 15.704], [9.082, 0.573, 23.573], [3.834, 8.588, 21.82], [0.332, 0.607, 21.621], [7.357, 4.061, 18.352], [7.249, 9.466, 18.239], [7.332, 5.866, 21.625], [0.48, 2.144, 18.066], [9.129, 8.633, 18.327], [9.083, 3.015, 23.632], [5.581, 5.825, 23.577], [2.225, 2.123, 19.878], [7.333, 1.87, 23.202], [0.153, 5.991, 19.573], [7.332, 8.588, 21.818], [2.082, 0.571, 23.571], [3.832, 1.866, 23.203], [9.165, 3.168, 18.192], [2.15, 10.064, 19.94], [8.051, 6.65, 17.533], [0.198, 9.933, 14.361], [1.517, 7.16, 15.755], [3.471, 7.639, 18.606], [3.412, 8.126, 14.106], [5.274, 9.403, 14.442], [0.272, 7.311, 18.042], [1.9, 0.658, 13.236], [9.226, 3.702, 16.195], [7.752, 4.881, 13.253], [4.694, 1.11, 14.416], [0.225, 9.877, 18.187], [10.104, 5.977, 16.247], [9.341, 1.305, 15.037], [2.127, 5.895, 13.417], [1.992, 8.844, 17.376], [5.888, 6.188, 13.991], [0.544, 6.209, 11.915], [2.655, 1.616, 14.998], [8.164, 1.321, 17.442], [4.194, 5.161, 12.963]]}, "run_times": ["melt and quench of 2 cells with the learned potential PET-MAD, 64 runs (164 atoms): 1,991 to 5,593 s each on 4 vCPUs (AMD EPYC, Intel Xeon).", "r²SCAN relaxation in VASP, 128 runs (164 atoms): 2,190 to 6,919 s each on 16 vCPUs (AMD EPYC, Intel Xeon).", "a step, with no result as it stopped with an error, 8 runs: 3,705 to 4,633 s each on 16 vCPUs (AMD EPYC, Intel Xeon)."]}